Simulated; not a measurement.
{"material": "Cd(0001) on LiYF₄(112) (scheelite structure)", "family": "metal films on oxides and halides", "design": {"metal": "Cd(0001)", "substrate": "LiYF4(112)"}, "interface": "Cd(0001) on LiYF₄(112) (scheelite structure)", "metal_structure": "hcp", "model": "A clean film on a clean face, at 0 K. It is strained to a common cell with at least six of its atoms to a layer, and never to a smaller one or a multiple of that, even where the two lattices match, so it usually meets the face at many different sites. The work of adhesion is the work to part them, or twice the metal's surface energy if that is less. The contact angle follows from it by the Young–Dupré equation.", "method": "r²SCAN+rVV10 with PAW at 450 eV, in the DFT code. The learned potential PET-MAD searched for the face's reconstruction and the film's placing, and DFT relaxed the lowest that it found, with the ceramic's lower half held and the film's outer layers rigid. There is no dipole correction. Each material's crystal and surface energy, and an insulator's band edges, were calculated once beforehand, and aren't among this design's timed runs.", "check_against_measurements": {"summary": "The work of adhesion was compared with published wetting, mostly read at second hand (Harding 1970, Ogino 1973, Li 1992, Gladkikh 2015, and others). Nearly all is of liquid drops, whose works were divided by 0.78, the median ratio of the liquids' measured tensions to the calculated surface energies. On 46 pairs, changes were 0.73 J/m² off, against 0.84 for predicting none, but changes of substrate alone were no better than predicting none, and Fe, Co and Ni on silica came out about 1 J/m² too low. So the least change is supported only for a change of metal. A single contact angle, fitted to all pairs, does better, at 0.60. Pairs that reacted in the laboratory were left out, though some are allowed here, such as Ti on MgO. The angle was not scored, and the height and the barrier are unchecked. Three pairs that were found later, on Y₂O₃ and BaTiO₃, were missed by 0.4 to 0.6 J/m², and leave those figures nearly as they are. Only 16 of the listed crystals were compared, so the rest are unchecked, as are films of Sb, Bi and compounds.", "properties": {"work of adhesion": {"bar": "missed, with an error in a change of 0.73 J/m² where at most 0.45 was allowed, and 73% of signs right where 80% were needed", "least_change_taken_as_resolved": "0.8 J/m²"}}, "failed": {"a work of adhesion's change between two substrates": "an error in a change of 0.68 J/m², against a bar of 0.45 and 0.60 for predicting no change"}}, "warnings": ["To fit the cell, the film is strained by over 7% in one direction, far more than a thick film would hold. The work to part is that strained film's, while the metal's surface energy, which sets the contact angle and caps the work of adhesion, is the unstrained one."], "work_of_adhesion_J_per_m2": 0.31, "work_to_part_J_per_m2": 0.31, "work_to_part_before_sides_relax_J_per_m2": 0.34, "work_to_part_by_PET_MAD_J_per_m2": 0.19, "given_back_as_sides_relax_J_per_m2": {"film": 0.01, "ceramic": 0.01}, "contact_angle_degrees": 109, "metal_surface_energy_J_per_m2": 0.46, "ceramic_surface_energy_mean_of_both_faces_J_per_m2": 0.75, "first_layer_above_highest_ceramic_atom_angstrom": 2.69, "first_layer_to_nearest_ceramic_atom": {"Cd–F": {"least_angstrom": 2.68, "mean_angstrom": 3.34, "film_atoms": 12, "film_atoms_near_the_least": 3, "near_means_within_angstrom": 0.35}, "Cd–Li": {"least_angstrom": 3.85, "mean_angstrom": 4.32, "film_atoms": 12, "film_atoms_near_the_least": 6, "near_means_within_angstrom": 0.35}, "Cd–Y": {"least_angstrom": 4.02, "mean_angstrom": 4.39, "film_atoms": 12, "film_atoms_near_the_least": 8, "near_means_within_angstrom": 0.35}}, "in_the_top_angstrom_of_a_cell_of_the_bare_face": "4 F", "area_angstrom2": 93.8, "film_principal_strains": [0.0884, -0.0586], "angle_as_laid_between_film_shortest_in_plane_bond_and_face_shortest_repeat_degrees": 0.0, "k_mesh": [4, 2, 1], "electron_barrier_with_HSE06_edges_eV": 3.63, "ceramic_HSE06_gap_on_its_mesh_eV": 10.41, "barrier_range_over_the_middle_atoms_eV": 0.51, "barrier_definition": "The bulk's HSE06 conduction edge, lined up on the electrostatic potential at the slab's middle atoms, less the slab's r²SCAN+rVV10 Fermi level. The range is the span of those atoms' line-ups. That span is between single sites of a thin, relaxed slab, and isn't the mean's error. In 173 test designs the innermost atoms alone moved the mean by at most about 0.25 eV.", "bulk_HSE06_and_r2SCAN_edges_seconds_on_16_CPUs": 134, "crystals": ["LiYF₄ is indexed in I41/a, with a = 5.135 Å, c = 10.692 Å, as DFT relaxed it. It started from the Crystallography Open Database's entry 2001129, which PET-MAD relaxed first."], "structure_relaxed_by_PET_MAD": {"cell_angstrom": [[0.0, 6.462, 0.0], [-14.523, 0.0, 0.0], [0.0, 0.0, 30.487]], "elements": ["F", "F", "F", "F", "F", "F", "F", "F", "Li", "Li", "Li", "Li", "Y", "Y", "Y", "Y", "F", "F", "F", "F", "F", "F", "F", "F", "F", "F", "F", "F", "F", "F", "F", "F", "Li", "Li", "Li", "Li", "Y", "Y", "Y", "Y", "F", "F", "F", "F", "F", "F", "F", "F", "F", "F", "F", "F", "F", "F", "F", "F", "Li", "Li", "Li", "Li", "Y", "Y", "Y", "Y", "F", "F", "F", "F", "F", "F", "F", "F", "Cd", "Cd", "Cd", "Cd", "Cd", "Cd", "Cd", "Cd", "Cd", "Cd", "Cd", "Cd", "Cd", "Cd", "Cd", "Cd", "Cd", "Cd", "Cd", "Cd", "Cd", "Cd", "Cd", "Cd", "Cd", "Cd", "Cd", "Cd", "Cd", "Cd", "Cd", "Cd", "Cd", "Cd", "Cd", "Cd", "Cd", "Cd", "Cd", "Cd", "Cd", "Cd", "Cd", "Cd", "Cd", "Cd", "Cd", "Cd"], "positions_angstrom": [[-1.198, 0.809, 5.5], [-8.459, 0.809, 5.5], [-5.635, 1.029, 5.938], [-12.896, 1.029, 5.938], [-3.721, 5.167, 5.834], [-10.982, 5.167, 5.834], [-7.106, 4.51, 6.214], [-14.367, 4.51, 6.214], [-5.363, 5.692, 6.499], [-12.624, 5.692, 6.499], [-3.734, 2.269, 6.659], [-10.995, 2.269, 6.659], [-1.832, 5.529, 6.69], [-9.093, 5.529, 6.69], [-14.495, 2.245, 6.705], [-7.234, 2.245, 6.705], [-2.033, 3.228, 6.669], [-9.295, 3.228, 6.669], [-5.236, 2.961, 7.533], [-12.498, 2.961, 7.533], [-3.098, 0.779, 7.56], [-10.359, 0.779, 7.56], [-0.351, 0.409, 7.892], [-7.612, 0.409, 7.892], [-5.026, 5.452, 8.483], [-12.287, 5.452, 8.483], [-2.23, 5.169, 8.842], [-9.491, 5.169, 8.842], [-0.229, 3.07, 8.804], [-7.491, 3.07, 8.804], [-3.422, 2.619, 9.544], [-10.683, 2.619, 9.544], [-1.815, 3.574, 9.684], [-9.077, 3.574, 9.684], [0.0, 0.343, 9.683], [-7.261, 0.343, 9.683], [-5.446, 3.574, 9.684], [-12.707, 3.574, 9.684], [-3.631, 0.343, 9.683], [-10.892, 0.343, 9.683], [-5.659, 1.299, 9.895], [-12.919, 1.309, 9.852], [-1.59, 0.821, 10.616], [-8.857, 0.812, 10.62], [-6.854, 5.204, 10.562], [-14.11, 5.212, 10.55], [-4.071, 4.944, 10.927], [-11.318, 4.927, 10.915], [-1.477, 3.486, 11.52], [-8.741, 3.447, 11.522], [-5.99, 3.124, 11.84], [-13.223, 3.164, 11.846], [-3.837, 1.018, 11.892], [-11.14, 0.943, 11.874], [-7.098, 0.619, 12.747], [-14.298, 0.666, 12.734], [-5.487, 1.508, 12.53], [-12.635, 1.646, 12.71], [-3.718, 4.69, 12.857], [-11.004, 4.674, 12.837], [-1.827, 1.639, 12.708], [-9.17, 1.604, 12.706], [-14.52, 4.842, 12.678], [-7.287, 4.802, 12.687], [-1.999, 5.826, 13.158], [-9.299, 5.782, 13.145], [-5.387, 5.119, 13.628], [-12.638, 5.215, 13.665], [-3.304, 2.962, 13.621], [-10.728, 2.883, 13.498], [-0.538, 3.078, 13.896], [-7.906, 3.046, 13.922], [-10.612, 4.47, 16.706], [-10.618, 7.651, 16.582], [-13.036, 6.027, 16.18], [-15.435, 4.457, 16.739], [-13.012, 9.272, 16.666], [-15.444, 7.678, 16.68], [-17.865, 6.093, 16.56], [-20.273, 4.487, 16.484], [-17.844, 9.344, 16.176], [-20.252, 7.76, 16.722], [-22.678, 6.104, 16.616], [-22.726, 9.315, 16.508], [-9.791, 6.085, 19.412], [-9.816, 9.295, 19.425], [-12.226, 7.658, 19.417], [-14.657, 6.08, 19.426], [-12.234, 4.487, 19.435], [-14.635, 9.29, 19.417], [-17.085, 7.7, 19.423], [-19.481, 6.05, 19.381], [-17.069, 4.434, 19.425], [-19.484, 9.324, 19.401], [-21.898, 7.697, 19.442], [-21.914, 4.449, 19.426], [-10.676, 4.435, 22.201], [-10.676, 7.666, 22.201], [-13.096, 6.05, 22.201], [-15.517, 4.435, 22.201], [-13.096, 9.282, 22.201], [-15.517, 7.666, 22.201], [-17.937, 6.05, 22.201], [-20.358, 4.435, 22.201], [-17.937, 9.282, 22.201], [-20.358, 7.666, 22.201], [-22.778, 6.05, 22.201], [-22.778, 9.282, 22.201], [-9.869, 6.05, 24.987], [-9.869, 9.282, 24.987], [-12.289, 7.666, 24.987], [-14.71, 6.05, 24.987], [-12.289, 4.435, 24.987], [-14.71, 9.282, 24.987], [-17.13, 7.666, 24.987], [-19.551, 6.05, 24.987], [-17.13, 4.435, 24.987], [-19.551, 9.282, 24.987], [-21.971, 7.666, 24.987], [-21.971, 4.435, 24.987]]}, "structure_relaxed_by_DFT": {"cell_angstrom": [[0.0, 6.462, 0.0], [-14.523, 0.0, 0.0], [0.0, 0.0, 30.487]], "elements": ["F", "F", "F", "F", "F", "F", "F", "F", "Li", "Li", "Li", "Li", "Y", "Y", "Y", "Y", "F", "F", "F", "F", "F", "F", "F", "F", "F", "F", "F", "F", "F", "F", "F", "F", "Li", "Li", "Li", "Li", "Y", "Y", "Y", "Y", "F", "F", "F", "F", "F", "F", "F", "F", "F", "F", "F", "F", "F", "F", "F", "F", "Li", "Li", "Li", "Li", "Y", "Y", "Y", "Y", "F", "F", "F", "F", "F", "F", "F", "F", "Cd", "Cd", "Cd", "Cd", "Cd", "Cd", "Cd", "Cd", "Cd", "Cd", "Cd", "Cd", "Cd", "Cd", "Cd", "Cd", "Cd", "Cd", "Cd", "Cd", "Cd", "Cd", "Cd", "Cd", "Cd", "Cd", "Cd", "Cd", "Cd", "Cd", "Cd", "Cd", "Cd", "Cd", "Cd", "Cd", "Cd", "Cd", "Cd", "Cd", "Cd", "Cd", "Cd", "Cd", "Cd", "Cd", "Cd", "Cd"], "positions_angstrom": [[-1.198, 0.809, 5.5], [-8.459, 0.809, 5.5], [-5.635, 1.029, 5.938], [-12.896, 1.029, 5.938], [-3.721, 5.167, 5.834], [-10.982, 5.167, 5.834], [-7.106, 4.51, 6.214], [-14.367, 4.51, 6.214], [-5.363, 5.692, 6.499], [-12.624, 5.692, 6.499], [-3.734, 2.269, 6.659], [-10.995, 2.269, 6.659], [-1.832, 5.529, 6.69], [-9.093, 5.529, 6.69], [-14.495, 2.245, 6.705], [-7.234, 2.245, 6.705], [-2.033, 3.228, 6.669], [-9.295, 3.228, 6.669], [-5.236, 2.961, 7.533], [-12.498, 2.961, 7.533], [-3.098, 0.779, 7.56], [-10.359, 0.779, 7.56], [-0.351, 0.409, 7.892], [-7.612, 0.409, 7.892], [-5.026, 5.452, 8.483], [-12.287, 5.452, 8.483], [-2.23, 5.169, 8.842], [-9.491, 5.169, 8.842], [-0.229, 3.07, 8.804], [-7.491, 3.07, 8.804], [-3.422, 2.619, 9.544], [-10.683, 2.619, 9.544], [-1.815, 3.574, 9.684], [-9.077, 3.574, 9.684], [0.0, 0.343, 9.683], [-7.261, 0.343, 9.683], [-5.446, 3.574, 9.684], [-12.707, 3.574, 9.684], [-3.631, 0.343, 9.683], [-10.892, 0.343, 9.683], [-5.655, 1.304, 9.806], [-12.916, 1.31, 9.784], [-1.594, 0.83, 10.578], [-8.863, 0.819, 10.583], [-6.857, 5.195, 10.534], [-14.115, 5.207, 10.522], [-4.059, 4.941, 10.89], [-11.314, 4.928, 10.884], [-1.468, 3.48, 11.488], [-8.717, 3.44, 11.491], [-5.966, 3.118, 11.815], [-13.222, 3.151, 11.808], [-3.847, 1.014, 11.849], [-11.138, 0.948, 11.838], [-7.083, 0.642, 12.695], [-14.297, 0.681, 12.698], [-5.424, 1.566, 12.684], [-12.585, 1.701, 12.786], [-3.688, 4.698, 12.85], [-10.982, 4.691, 12.844], [-1.827, 1.644, 12.699], [-9.154, 1.611, 12.698], [-14.502, 4.852, 12.674], [-7.262, 4.812, 12.685], [-1.991, 5.831, 13.081], [-9.277, 5.794, 13.083], [-5.351, 5.177, 13.522], [-12.612, 5.219, 13.573], [-3.353, 2.937, 13.549], [-10.747, 2.887, 13.417], [-0.546, 3.09, 13.845], [-7.888, 3.054, 13.876], [-10.604, 4.459, 16.686], [-10.61, 7.668, 16.597], [-13.027, 6.041, 16.323], [-15.449, 4.445, 16.7], [-13.013, 9.295, 16.646], [-15.445, 7.69, 16.647], [-17.858, 6.083, 16.549], [-20.271, 4.472, 16.579], [-17.859, 9.33, 16.224], [-20.26, 7.723, 16.65], [-22.687, 6.087, 16.609], [-22.714, 9.311, 16.549], [-9.846, 6.072, 19.362], [-9.862, 9.287, 19.39], [-12.276, 7.659, 19.382], [-14.7, 6.072, 19.355], [-12.282, 4.467, 19.411], [-14.69, 9.283, 19.363], [-17.129, 7.687, 19.374], [-19.53, 6.054, 19.329], [-17.118, 4.437, 19.405], [-19.529, 9.304, 19.367], [-21.949, 7.686, 19.376], [-21.959, 4.443, 19.412], [-10.637, 4.442, 22.016], [-10.637, 7.673, 22.016], [-13.058, 6.057, 22.016], [-15.478, 4.442, 22.016], [-13.058, 9.288, 22.016], [-15.478, 7.673, 22.016], [-17.899, 6.057, 22.016], [-20.319, 4.442, 22.016], [-17.899, 9.288, 22.016], [-20.319, 7.673, 22.016], [-22.74, 6.057, 22.016], [-22.74, 9.288, 22.016], [-9.831, 6.057, 24.801], [-9.831, 9.288, 24.801], [-12.251, 7.673, 24.801], [-14.671, 6.057, 24.801], [-12.251, 4.442, 24.801], [-14.671, 9.288, 24.801], [-17.092, 7.673, 24.801], [-19.512, 6.057, 24.801], [-17.092, 4.442, 24.801], [-19.512, 9.288, 24.801], [-21.933, 7.673, 24.801], [-21.933, 4.442, 24.801]]}, "run_times": ["search of a film's placings with PET-MAD (120 atoms): 100 s on 16 vCPUs (AMD EPYC).", "r²SCAN+rVV10 relaxation of a slab, 5 runs (48 to 120 atoms): 54 to 434 s each on 16 vCPUs (AMD EPYC, Intel Xeon).", "r²SCAN+rVV10 levels of a slab (120 atoms): 118 s on 16 vCPUs (Intel Xeon)."]}